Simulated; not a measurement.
{"formula": "Rb2HfSb2O6", "space_group": "C2/m", "property": "refractive index and optical absorption", "method": {"name": "r²SCAN+rVV10 by independent particles, moved to HSE06's gap, without excitons, local fields, phonons or spin–orbit coupling", "program": "dft", "known_error": "In our tests on 54 crystals with direct gaps over 1.2 eV, it missed the refractive index measured below the gap by 3% on average, while Abbe numbers were about a quarter too high, and absorption near the edge was often only half the measured."}, "notes": ["If p, d or f levels of Sb form a band edge, spin–orbit coupling mixes them, which can shrink the spread between polarisations.", "The remaining notes are on the crystal's structure and ground state.", "The gap in r²SCAN+rVV10 is typically 20 to 30% too narrow, by our tests."], "caution": "Some of these results are doubtful; see the notes after them.", "structure": {"cell": {"a": 10.213, "b": 5.893, "c": 7.338, "beta": 92.51}, "sites": [["Rb", "4i", 0.3274, 0, 0.8206], ["Hf", "2a", 0, 0, 0], ["Sb", "4i", 0.3425, 0, 0.2921], ["O", "4i", 0.1747, 0, 0.1579], ["O", "8j", 0.0792, 0.2541, 0.8405]], "relaxed_in": "r²SCAN+rVV10", "starting_structure": "a calculated one from the Alexandria database"}, "values": {"refractive_index_at_long_wavelengths": 1.86, "electronic_permittivity": 3.45, "refractive_index_at_589_nm": 1.91, "refractive_index_at_589_nm_by_polarisation": {"along c": 1.84, "along b": 1.93, "perpendicular to the bc plane": 1.94}, "birefringence_at_long_wavelengths": 0.091, "birefringence_at_589_nm": 0.107, "abbe_number": 24, "onset_of_direct_absorption_at_1_per_μm_eV": 4.58, "onset_above_band_gap_eV": 0.47, "onset_of_direct_absorption_at_10_per_μm_eV": 4.68, "direct_absorption_at_589_nm_per_μm": 0, "efficiency_of_an_ideal_solar_cell_0.5_μm_thick_by_direct_absorption_percent": 0.0}, "ground_state": {"method": "r²SCAN+rVV10", "program": "dft", "energy_above_hull_meV_per_atom": 60, "magnetic_order": "none"}, "notes_on_the_results": {"notes": ["Every transition is moved up by 0.75 eV, which makes the least direct gap 4.58 eV, as in HSE06. The band gap in HSE06 is 4.12 eV, and without phonons nothing is absorbed between the two.", "The transition across r²SCAN+rVV10's least direct gap, at Γ, is allowed: its Kane energy 2|p|²/m is 1.66 eV, as a mean over polarisations. Another strong transition lies only 0.12 eV higher, and isn't counted.", "Some polarisation reaches 1 per μm at 4.58 eV, and at 4.69 eV all of them do, a spread of 0.11 eV. The first polarisation lies nearly perpendicular to the bc plane and the last at 5° from c, 89° apart.", "Up to 12 eV, the mean ε₂, smoothed by 0.1 eV, has peaks of 3.1 at 4.9 eV, 3.2 at 5.8 eV, 4.7 at 7.7 eV and 2.0 at 10.6 eV.", "Spin–orbit coupling, which is left out, narrows the least direct gap by 0.06 eV, and may move the onsets by as much.", "The onsets share the error of HSE06's gap. In our tests on crystals other than halides to which it gave 4 to 6 eV, HSE06 missed 14 measured band gaps by 0.4 eV on average, nearly always too narrow, and 28 edges of absorption by as much, either way."]}, "run_times": {"this_property": ["HSE06 single point with band energies (11 atoms, 30 k-points, bands at 7 k-points): 16 s on 16 vCPUs (Intel Xeon).", "r²SCAN+rVV10 single point with independent-particle optics (11 atoms, 72 k-points, 36-point k-mesh for the optics, 103 bands, k·p interpolation between the k-points): 72 s on 4 vCPUs (Intel Xeon).", "r²SCAN+rVV10 single point with independent-particle optics (11 atoms, 72 k-points, 1 k-point for the optics, 28 empty bands): 34 s on 4 vCPUs (Intel Xeon).", "Together these used 11 vCPU-minutes."]}}